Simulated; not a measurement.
{"material": "Pm-3m ZrIr₃(100) on P6₃/mmc AuSn(10-10)", "family": "joints between two conductors", "design": {"substrate": "AuSn", "film": "ZrIr3", "fit": 1}, "method": "One abrupt interface between two stoichiometric slabs in vacuum, at 0 K, with the film strained to the substrate. Indices are on the axes of each space group's standard setting. Each crystal was relaxed beforehand in r²SCAN+rVV10 in VASP. The learned potential PET-MAD ranked its faces and endings, and with D3 chose the arrangement, and but for magnetic metals and some other magnets set the film's thinning and inner displacements and each slab's far face, which DFT holds as they are. r²SCAN+rVV10 in our DFT code (PAW, 480 eV, dipole correction) relaxed up to 6 Å on each side of the interface, and the same atoms of each slab alone, for up to three pairs of endings. The values are those of the pair with the highest work of separation less the cost of its two cuts, which is the potential's less what the bare slabs gain in DFT.", "check_against_measurements": {"summary": "The works were compared with published values for 30 pairs. The 6 pairs of solid elements, whose values rest on estimated surface energies, were 0.27 J/m² off (root mean square), but the 24 of a metal on a carbide, nitride or boride, mostly measured as liquid drops and then raised by 28% (the median by which the solid metals' calculated surface energies exceed their liquids' measured surface tensions), were 1.3 J/m² too high on average, and their differences hardly beat predicting none (1.15 against 1.26 J/m²). The work functions of 41 faces, nearly all of elements, were 0.31 eV off, and 0.11 eV too low on average. Works between other compounds, and the distance, are unchecked. About a fifth of the library was added after this comparison: most of its magnets, ordered alloys and semimetals, every crystal of over 24 atoms, and those with Pr, Nd or a noble gas.", "properties": {"work of separation": {"bar": "missed, with an error in a change of 1.18 J/m², against a bar of 0.45 and 1.44 for predicting no change", "least_change_taken_as_resolved": "1.45 J/m²"}, "contact potential": {"bar": "missed, with an error in a change of 0.41 eV, against a bar of 0.30 and 0.82 for predicting no change", "least_change_taken_as_resolved": "0.45 eV"}}}, "warnings": ["Nothing tests how far the two crystals would react in time, or whether this interface could be grown. Other faces, endings or oxygen contents can give very different values."], "substrate": {"formula": "AuSn", "space_group": "P6_3/mmc", "lattice_lengths_A": [4.334, 4.334, 5.586], "face": "(10-10)", "cells_in_the_ending": 1, "outer_planes_before_relaxing": "Sn, Au₂ at 1.3 Å, Sn at 2.5 Å", "on_the_relaxed_bare_face": "each element's outermost atom lies at a depth of 0.0 Å for Sn and 1.2 Å for Au", "bare_work_function_eV": 4.37}, "film": {"formula": "ZrIr3", "space_group": "Pm-3m", "lattice_lengths_A": [3.943, 3.943, 3.943], "face": "(100)", "cells_in_the_ending": 1, "outer_planes_before_relaxing": "Ir₂, ZrIr at 2.0 Å", "on_the_relaxed_bare_face": "each element's outermost atom lies at a depth of 0.0 Å for Ir and 1.8 Å for Zr", "note": "The lattice lengths are the unstrained crystal's, and the bare levels the strained film's.", "bare_work_function_eV": 5.15}, "fit": "6 cells of ZrIr₃(100) on 4 of AuSn(10-10), with [011] along [0001], in 96.8 Å² and 136 atoms; the film is strained by +3.6% and +0.2% in the plane and −1.4% along its normal", "values": {"work_of_separation_J_per_m2": 3.15, "shortest_distance_across_A": 2.59, "contact_potential_eV": 0.79}, "standard_errors": {}, "definitions": {"work_of_separation_J_per_m2": "The energy to part the interface into two relaxed slabs, with the film still strained.", "shortest_distance_across_A": "The shortest distance between an atom of the substrate and one of the film.", "contact_potential_eV": "The film's work function less the substrate's, on the bare faces that join."}, "search": ["the learned potential PET-MAD, with D3's dispersion, relaxed 32 placings of 2 pairs of endings, and has a work of separation of 3.20 J/m² for this one", "AuSn ends, before relaxing and in one cell of its face, in Sn, Au₂ at 1.3 Å, Sn at 2.5 Å", "ZrIr₃ ends, before relaxing and in one cell of its face, in Ir₂, ZrIr at 2.0 Å"], "other_endings": ["in the same DFT with ZrIr₃ ending in ZrIr, Ir₂ at 2.0 Å, which ranks 0.30 J/m² behind: contact potential +0.34 eV and work of separation 2.82 J/m², with a bare work function of 4.70 eV for ZrIr₃ and Ir–Sn nearest across (its joined cell's furthest atom, of Au, moved 0.83 Å)"], "bonding": "shortest distance across 2.59 Å (Ir–Sn, the film's atom first); contacts within 1.17 times their covalent radii and 0.7 Å of both atoms' shortest: Ir–Sn 16.5 per nm² at 2.59–2.81 Å, Ir–Au 12.4 per nm² at 2.84–3.09 Å", "structure": {"cell_A": [[0.0, 5.586, 0.0], [-17.337, 0.0, 0.0], [0.0, 0.0, 38.4]], "symbols": "Sn Au Au Sn Sn Au Au Sn Sn Au Au Sn Sn Au Au Sn Sn Au Au Sn Sn Au Au Sn Sn Au Au Sn Sn Au Au Sn Sn Au Au Sn Sn Au Au Sn Sn Au Au Sn Sn Au Au Sn Sn Au Au Sn Sn Au Au Sn Sn Au Au Sn Sn Au Au Sn Zr Ir Ir Ir Zr Ir Ir Ir Zr Ir Ir Ir Zr Ir Ir Ir Zr Ir Ir Ir Zr Ir Ir Ir Zr Ir Ir Ir Zr Ir Ir Ir Zr Ir Ir Ir Zr Ir Ir Ir Zr Ir Ir Ir Zr Ir Ir Ir Zr Ir Ir Ir Zr Ir Ir Ir Zr Ir Ir Ir Zr Ir Ir Ir Zr Ir Ir Ir Zr Ir Ir Ir", "substrate_atoms": 64, "positions_from_the_learned_potential_A": [[-12.98, 1.4, 6.86], [-10.82, 5.58, 8.01], [-10.82, 2.8, 8.0], [-8.65, 4.19, 9.12], [-10.84, 1.4, 10.5], [-13.0, 0.0, 11.66], [-13.0, 2.79, 11.66], [-10.84, 4.19, 12.91], [-13.0, 1.4, 14.16], [-10.92, 5.57, 15.4], [-10.91, 2.79, 15.41], [-8.67, 4.19, 16.38], [-11.04, 1.36, 17.89], [-13.01, 5.5, 19.41], [-13.01, 2.68, 19.45], [-10.45, 4.17, 20.18], [-8.65, 1.4, 6.86], [-6.48, 5.58, 8.01], [-6.48, 2.8, 8.0], [-4.32, 4.19, 9.12], [-6.5, 1.4, 10.5], [-8.67, 0.0, 11.66], [-8.67, 2.79, 11.66], [-6.5, 4.19, 12.91], [-8.67, 1.4, 14.16], [-6.43, 5.58, 15.39], [-6.43, 2.8, 15.4], [-4.34, 4.19, 16.88], [-6.32, 1.39, 17.88], [-8.67, 0.06, 18.74], [-8.68, 2.72, 18.71], [-6.9, 4.16, 20.19], [-4.31, 1.4, 6.86], [-2.15, 5.58, 8.01], [-2.15, 2.8, 8.0], [-17.32, 4.19, 9.12], [-2.17, 1.4, 10.5], [-4.33, 0.0, 11.66], [-4.33, 2.79, 11.66], [-2.17, 4.19, 12.91], [-4.33, 1.4, 14.16], [-2.24, 5.58, 15.39], [-2.24, 2.8, 15.4], [-17.34, 4.2, 16.38], [-2.37, 1.39, 17.88], [-4.35, 0.02, 19.44], [-4.35, 2.79, 19.42], [-1.79, 4.16, 20.18], [-17.32, 1.4, 6.86], [-15.15, 5.58, 8.01], [-15.15, 2.8, 8.0], [-12.98, 4.19, 9.12], [-15.17, 1.4, 10.5], [-17.34, 0.0, 11.66], [-17.34, 2.79, 11.66], [-15.17, 4.19, 12.91], [-17.34, 1.4, 14.16], [-15.09, 5.58, 15.39], [-15.1, 2.79, 15.4], [-13.01, 4.15, 16.89], [-14.99, 1.36, 17.89], [-0.02, 0.06, 18.74], [-0.0, 2.72, 18.71], [-15.59, 4.17, 20.19], [-13.02, 4.17, 31.54], [-13.01, 1.37, 31.5], [-11.57, 5.57, 29.65], [-14.46, 5.57, 29.65], [-13.02, 4.17, 27.65], [-13.01, 1.38, 27.69], [-11.54, 5.56, 25.75], [-14.49, 5.56, 25.74], [-13.02, 4.17, 23.83], [-13.01, 1.38, 23.9], [-11.67, 0.05, 21.95], [-14.35, 0.06, 21.94], [-1.46, 4.17, 31.54], [-1.45, 1.37, 31.5], [-0.01, 5.57, 29.65], [-2.9, 5.57, 29.65], [-1.46, 4.17, 27.65], [-1.46, 1.38, 27.69], [-0.02, 5.56, 25.72], [-2.87, 5.55, 25.74], [-1.42, 4.17, 23.69], [-1.47, 1.37, 23.76], [-0.02, 0.05, 21.8], [-2.99, 0.06, 21.95], [-15.9, 1.38, 31.54], [-15.9, 4.17, 31.5], [-14.46, 2.77, 29.65], [-0.01, 2.77, 29.65], [-15.91, 1.38, 27.65], [-15.9, 4.17, 27.69], [-14.49, 2.78, 25.75], [-0.02, 2.78, 25.72], [-15.93, 1.38, 23.79], [-15.91, 4.17, 23.69], [-14.35, 2.7, 21.95], [-0.02, 2.7, 21.79], [-7.24, 4.17, 31.54], [-7.23, 1.37, 31.5], [-5.79, 5.57, 29.65], [-8.68, 5.57, 29.65], [-7.24, 4.17, 27.65], [-7.24, 1.38, 27.69], [-5.82, 5.55, 25.74], [-8.67, 5.56, 25.72], [-7.27, 4.17, 23.69], [-7.22, 1.37, 23.76], [-5.69, 0.06, 21.95], [-8.68, 0.05, 21.8], [-4.35, 1.38, 31.54], [-4.34, 4.17, 31.5], [-2.9, 2.77, 29.65], [-5.79, 2.77, 29.65], [-4.35, 1.38, 27.65], [-4.35, 4.17, 27.69], [-2.87, 2.79, 25.74], [-5.82, 2.79, 25.74], [-4.35, 1.38, 23.97], [-4.35, 4.17, 23.78], [-3.0, 2.69, 21.95], [-5.69, 2.69, 21.95], [-10.13, 1.38, 31.54], [-10.12, 4.17, 31.5], [-8.68, 2.77, 29.65], [-11.57, 2.77, 29.65], [-10.13, 1.38, 27.65], [-10.12, 4.17, 27.69], [-8.67, 2.78, 25.72], [-11.54, 2.78, 25.75], [-10.1, 1.38, 23.79], [-10.12, 4.17, 23.69], [-8.68, 2.7, 21.8], [-11.67, 2.7, 21.95]], "relaxed_positions_A": [[-12.98, 1.4, 6.86], [-10.82, 5.58, 8.01], [-10.82, 2.8, 8.0], [-8.65, 4.19, 9.12], [-10.84, 1.4, 10.5], [-13.0, 0.0, 11.66], [-13.0, 2.79, 11.66], [-10.84, 4.19, 12.91], [-13.0, 1.4, 14.16], [-10.92, 5.57, 15.39], [-10.91, 2.79, 15.4], [-8.68, 4.2, 16.39], [-11.02, 1.37, 17.88], [-13.01, 5.52, 19.43], [-13.01, 2.69, 19.45], [-10.42, 4.17, 20.22], [-8.65, 1.4, 6.86], [-6.48, 5.58, 8.01], [-6.48, 2.8, 8.0], [-4.32, 4.19, 9.12], [-6.5, 1.4, 10.5], [-8.67, 0.0, 11.66], [-8.67, 2.79, 11.66], [-6.5, 4.19, 12.91], [-8.67, 1.4, 14.16], [-6.43, 5.58, 15.4], [-6.43, 2.8, 15.41], [-4.34, 4.19, 16.88], [-6.33, 1.39, 17.89], [-8.68, 0.05, 18.75], [-8.69, 2.73, 18.72], [-6.9, 4.17, 20.21], [-4.31, 1.4, 6.86], [-2.15, 5.58, 8.01], [-2.15, 2.8, 8.0], [-17.32, 4.19, 9.12], [-2.17, 1.4, 10.5], [-4.33, 0.0, 11.66], [-4.33, 2.79, 11.66], [-2.17, 4.19, 12.91], [-4.33, 1.4, 14.16], [-2.24, 5.58, 15.4], [-2.24, 2.8, 15.41], [-17.33, 4.2, 16.39], [-2.36, 1.39, 17.89], [-4.34, 0.02, 19.44], [-4.34, 2.79, 19.43], [-1.79, 4.17, 20.21], [-17.32, 1.4, 6.86], [-15.15, 5.58, 8.01], [-15.15, 2.8, 8.0], [-12.98, 4.19, 9.12], [-15.17, 1.4, 10.5], [-17.34, 0.0, 11.66], [-17.34, 2.79, 11.66], [-15.17, 4.19, 12.91], [-17.34, 1.4, 14.16], [-15.09, 5.58, 15.39], [-15.1, 2.79, 15.4], [-13.01, 4.16, 16.88], [-15.0, 1.37, 17.88], [-0.01, 0.05, 18.75], [0.0, 2.73, 18.72], [-15.61, 4.17, 20.23], [-13.01, 4.17, 31.55], [-13.01, 1.37, 31.5], [-11.57, 5.56, 29.65], [-14.46, 5.56, 29.65], [-13.02, 4.17, 27.65], [-13.01, 1.38, 27.7], [-11.54, 5.56, 25.76], [-14.49, 5.56, 25.76], [-13.01, 4.17, 23.84], [-13.01, 1.38, 23.92], [-11.68, 0.04, 21.96], [-14.35, 0.04, 21.96], [-1.45, 4.17, 31.55], [-1.45, 1.37, 31.5], [-0.01, 5.56, 29.65], [-2.9, 5.56, 29.65], [-1.46, 4.17, 27.65], [-1.45, 1.38, 27.7], [-0.01, 5.56, 25.74], [-2.88, 5.55, 25.76], [-1.43, 4.17, 23.71], [-1.46, 1.37, 23.79], [-0.01, 0.04, 21.82], [-3.0, 0.06, 21.96], [-15.9, 1.38, 31.55], [-15.9, 4.17, 31.5], [-14.46, 2.77, 29.65], [-0.01, 2.77, 29.65], [-15.91, 1.38, 27.65], [-15.9, 4.17, 27.7], [-14.49, 2.78, 25.76], [-0.01, 2.78, 25.74], [-15.92, 1.38, 23.8], [-15.92, 4.17, 23.71], [-14.35, 2.71, 21.96], [-0.01, 2.71, 21.81], [-7.23, 4.17, 31.55], [-7.23, 1.37, 31.5], [-5.79, 5.56, 29.65], [-8.68, 5.56, 29.65], [-7.24, 4.17, 27.65], [-7.23, 1.38, 27.7], [-5.81, 5.55, 25.76], [-8.68, 5.56, 25.74], [-7.26, 4.17, 23.71], [-7.23, 1.37, 23.79], [-5.68, 0.06, 21.96], [-8.68, 0.04, 21.82], [-4.34, 1.38, 31.55], [-4.34, 4.17, 31.5], [-2.9, 2.77, 29.65], [-5.79, 2.77, 29.65], [-4.35, 1.38, 27.65], [-4.34, 4.17, 27.7], [-2.88, 2.79, 25.76], [-5.81, 2.79, 25.76], [-4.35, 1.38, 23.98], [-4.35, 4.17, 23.81], [-3.01, 2.69, 21.96], [-5.68, 2.69, 21.96], [-10.12, 1.38, 31.55], [-10.12, 4.17, 31.5], [-8.68, 2.77, 29.65], [-11.57, 2.77, 29.65], [-10.13, 1.38, 27.65], [-10.12, 4.17, 27.7], [-8.68, 2.78, 25.74], [-11.54, 2.78, 25.76], [-10.11, 1.38, 23.8], [-10.11, 4.17, 23.72], [-8.68, 2.71, 21.81], [-11.68, 2.71, 21.96]], "largest_force_eV_per_A": 0.038}, "run_times": ["structure search with the learned potential PET-MAD and D3 (136 atoms): 295 s on 16 vCPUs (AMD EPYC).", "r²SCAN+rVV10 relaxation of a slab in our DFT code, 5 runs (64 to 136 atoms): 97 to 1,891 s each on 16 vCPUs (AMD EPYC, Intel Xeon).", "r²SCAN+rVV10 single point of a slab in our DFT code, 5 runs (64 to 136 atoms): 38 to 544 s each on 16 vCPUs (AMD EPYC)."]}